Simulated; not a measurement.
{"material": "amorphous Sn₇₉Si₂₁ oxide", "nominal_atomic_percent": {"O": 66.67, "Si": 7.0, "Sn": 26.33}, "how_its_cells_were_made": "The learned potential PET-MAD-S 1.6 cooled 6 melts of about 100 atoms (starting temperature 3300 to 3800 K) at 73 to 83 K/ps, with its pressure corrected to DFT's, to 45% of their starting temperature, and then to 300 K in a few ps. VASP, in r²SCAN+rVV10 without spin, then relaxed each glass's atoms and volume at 0 K. Springs kept the hot anions from pairing. So fast a quench leaves more disorder than a real glass has, and the composition may really crystallise or unmix.", "cell": "Number 3 of 6. One cell's values scatter about the glass's.", "atoms_in_the_cell": {"O": 66, "Si": 7, "Sn": 26}, "structure": {"method": "A learned potential's quench, last relaxed in r²SCAN+rVV10 by our DFT code.", "cubic_cell_side_angstrom": 10.754, "positions_angstrom": {"O": [[8.1, 3.11, 2.91], [1.38, 9.43, 5.6], [10.23, 0.79, 4.13], [8.77, 9.51, 5.8], [8.63, 3.13, 8.65], [6.41, 4.9, 7.22], [2.85, 8.67, 3.14], [1.95, 0.78, 3.11], [7.36, 7.98, 0.56], [6.44, 7.28, 5.73], [3.32, 7.31, 6.83], [10.23, 7.52, 1.26], [2.57, 1.0, 8.64], [9.23, 6.85, 5.18], [9.24, 5.37, 7.29], [4.17, 8.63, 5.04], [4.39, 10.34, 2.06], [0.81, 6.72, 6.56], [0.65, 7.5, 3.66], [4.15, 2.45, 6.29], [2.05, 8.8, 0.16], [4.21, 0.3, 4.26], [4.11, 10.51, 7.02], [1.94, 6.25, 1.66], [4.63, 7.72, 0.7], [2.86, 1.07, 0.6], [7.12, 1.91, 6.15], [8.61, 5.02, 10.72], [7.45, 10.4, 1.32], [4.98, 10.5, 10.23], [1.22, 1.57, 6.33], [5.63, 2.34, 3.37], [2.19, 3.7, 1.43], [9.12, 9.84, 9.89], [3.18, 6.32, 9.65], [5.08, 2.34, 9.12], [5.78, 8.78, 3.16], [3.23, 3.33, 3.63], [0.08, 3.95, 0.0], [9.17, 0.46, 7.59], [8.51, 2.07, 0.62], [2.43, 3.51, 9.77], [1.74, 9.29, 8.43], [7.57, 4.77, 5.01], [0.66, 6.1, 9.39], [7.08, 0.79, 9.34], [0.07, 2.08, 1.91], [5.17, 5.07, 4.81], [3.19, 4.59, 7.35], [8.6, 8.5, 3.04], [6.64, 8.63, 8.2], [7.53, 0.35, 3.95], [9.64, 7.82, 7.8], [0.5, 3.63, 7.79], [1.2, 3.9, 5.18], [5.67, 4.83, 1.57], [0.02, 10.11, 1.91], [2.69, 5.86, 4.39], [6.28, 9.96, 5.91], [5.82, 6.18, 9.72], [9.59, 2.74, 5.91], [10.44, 4.87, 2.8], [4.22, 8.43, 8.95], [7.9, 5.79, 2.5], [0.17, 1.21, 9.78], [5.72, 1.78, 0.87]], "Si": [[9.91, 6.76, 6.62], [4.26, 9.47, 3.58], [0.37, 0.73, 2.83], [5.73, 1.25, 10.07], [0.45, 2.98, 6.32], [6.38, 5.67, 5.8], [4.57, 7.16, 9.93]], "Sn": [[7.2, 1.43, 2.22], [3.73, 1.54, 2.57], [7.33, 8.99, 4.48], [8.42, 9.34, 7.94], [9.58, 6.73, 3.21], [1.31, 2.23, 0.21], [5.34, 0.95, 5.77], [1.94, 5.19, 10.75], [1.33, 8.26, 1.88], [9.04, 9.13, 1.03], [1.68, 4.67, 3.11], [2.06, 10.66, 6.93], [5.8, 9.26, 1.06], [3.43, 2.83, 8.23], [1.9, 7.27, 8.23], [6.46, 4.3, 3.29], [8.99, 1.22, 9.54], [6.96, 6.0, 0.59], [7.95, 3.66, 6.82], [8.86, 0.79, 5.53], [2.24, 7.74, 5.03], [9.98, 4.63, 9.03], [9.39, 3.7, 1.46], [5.03, 8.63, 6.97], [3.38, 4.22, 5.45], [2.98, 10.2, 9.94]]}}, "density": {"method": "The volume that VASP's r²SCAN+rVV10 gave after the learned potential's quench.", "known_error": "It was 4% from the measured density (root mean square) in 45 oxide glasses and dense films.", "g_per_cm3": 5.79}, "thermal_conductivity": {"method": "Calculated by the harmonic theory of Allen and Feldman, in r²SCAN+rVV10 without spin, by our plane-wave PAW DFT code. That relaxed the cell's atoms again at its volume, to 0.003 eV/Å, and found its force constants by perturbation theory, at 500 eV and Γ. They were interpolated to 4×4×4 wavevectors, with the long-ranged forces of the Born charges. A mode's diffusivity sums its couplings to the others by the heat flux, and we gave that sum's delta function a Gaussian's standard deviation of 1.2 meV, which is four spacings of the lower half of the modes. The modes have Bose–Einstein statistics, and the structure is frozen at every temperature. Anharmonicity, the long free paths of sound waves, any electrons' heat and a film's interfaces are left out.", "known_error": "It usually reads low, and it failed its check on films. For about 55 bulk oxide glasses at room temperature, it gave a median 0.8 of the measured value, and 0.65 to 1.1 for eight in ten. About a quarter of those were measured as diffusivities, which we multiplied by our own heat capacities. For 19 oxide and nitride films the median was 0.8 too, but that range was 0.5 to 1.6, and it predicted the changes between one laboratory's films no better than assuming none. In–Zn and In–Ga–Zn oxides read 0.45 to 0.75, and no oxide of Hf or Zr could be checked. Other temperatures are nearly unchecked, and the cold values can be much lower still, as Si₃N₄'s was at 100 K.", "at_300_k_w_per_m_k": 0.73, "along_x_y_and_z_at_300_k_w_per_m_k": [0.726, 0.689, 0.774], "by_temperature_w_per_m_k": {"100 K": 0.401, "150 K": 0.533, "200 K": 0.622, "250 K": 0.685, "300 K": 0.73, "400 K": 0.785, "500 K": 0.817, "600 K": 0.835}}, "dielectric_response": {"method": "Perturbation theory in r²SCAN+rVV10 by our DFT code, on a shifted 2×2×2 mesh, with the ions' part from the harmonic modes at Γ. One soft mode can dominate that part in a cell.", "known_error": "These weren't themselves checked against measurements. In 356 oxide cells both constants were a median 2% above those of a method in VASP, whose static constant erred by about 25% against measured oxides. That one was 1.6 to 1.8 times too high for five of nine films with much La or Zr, and only 0.4 to 0.6 of the four highest measured constants, those of Nb₂O₅, SrTa₂O₆, LaLuO₃ and a bismuth borate.", "electronic_dielectric_constant": 3.85, "static_dielectric_constant": 13.9, "mean_born_charges_e": {"O": -1.98, "Si": 3.42, "Sn": 4.11}}, "run_times": ["r²SCAN+rVV10 relaxation, perturbation theory with a field and Allen–Feldman sums in our DFT code (99 atoms): 639 s on 16 vCPUs (Intel Xeon)."]}